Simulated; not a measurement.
{"formula": "ScCu3Ge2", "space_group": "C2/m", "property": "plasma frequency and Fermi velocity", "method": {"name": "r²SCAN", "program": "The DFT code and BoltzTraP2 26.3.1", "known_error": "In our tests on 28 metals, its plasma frequencies missed the measured ones by 13% in the median and were mostly too high, most of all in the magnets Fe and FeSn, at 1.7 and 2.6 times the measured."}, "notes": ["BoltzTraP2 interpolated the bands from 352 irreducible k-points. The sums over the Fermi surface are at 300 K, without spin–orbit coupling. The plasma frequency is Drude's, unscreened. All electrons are taken to have one mean free path λ, which isn't calculated. Correlations that make electrons heavier are left out."], "structure": {"cell": {"a": 14.861, "b": 3.956, "c": 6.373, "beta": 109.87}, "sites": [["Sc", "4i", 0.1196, 0, 0.1696], ["Cu", "4i", 0.0718, 0, 0.6778], ["Cu", "4i", 0.3069, 0, 0.0979], ["Cu", "4i", 0.3619, 0, 0.5084], ["Ge", "4i", 0.2354, 0, 0.6939], ["Ge", "4i", 0.483, 0, 0.1858]], "relaxed_in": "r²SCAN", "starting_structure": "a calculated one from the Alexandria database"}, "values": {"plasma_frequency_eV": 4.12, "rms_fermi_velocity_1e5_m_per_s": 5.88, "resistivity_times_mean_free_path_1e-16_ohm_m2": 18.0, "lowest_plasma_frequency_eV": 2.84, "highest_plasma_frequency_eV": 5.01, "resistivity_times_mean_free_path_along_best_axis_1e-16_ohm_m2": 12.7, "resistivity_times_mean_free_path_along_worst_axis_1e-16_ohm_m2": 34.6}, "ground_state": {"method": "r²SCAN", "program": "dft", "energy_above_hull_meV_per_atom": 55, "magnetic_order": "none"}, "notes_on_the_results": {"notes": ["The plasma frequency is 5.01 eV along b, 4.20 at 8° from c and 2.84 at 8° from the normal to the bc plane, with a root mean square of 4.12. On their own k-mesh, these sums have 0.27 states per eV and atom at the Fermi level.", "The resistivity times λ is 12.7 × 10⁻¹⁶ Ω m² along b, 17.0 at 11° from c and 34.6 at 11° from the normal to the bc plane, with a harmonic mean of 18.0."]}, "run_times": {"this_property": ["r²SCAN single point with band energies, 3 runs (12 atoms, 270 k-points): from 15 s (bands at 121 k-points) to 20 s (bands at 320 k-points) on 16 vCPUs (AMD EPYC), summing to 51 s.", "BoltzTraP2, band interpolation and Boltzmann transport, 2 runs (12 atoms, 6 bands): 6 s (121 irreducible k-points) and 6 s (352 irreducible k-points) on 4 vCPUs (Intel Xeon).", "Together these used 14 vCPU-minutes."]}}